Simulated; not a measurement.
{"formula": "Zr12In3Sb", "space_group": "Pmmm", "property": "electric field gradients and quadrupole couplings", "method": {"name": "r²SCAN", "program": "dft", "known_error": "In our tests on 74 crystals, none a known magnet or with a U, 83 quadrupole couplings lay typically 10% from the measured ones, but small ones can be far off, and in four salts with nearly degenerate d orbitals Fe's Mössbauer splittings were mostly 1.6 to 3 times too large."}, "notes": ["The gradients are for atoms at rest. Vzz is the tensor's principal value of largest size. A coupling is the size of eQVzz/h, for the isotope's tabulated quadrupole moment Q (Stone, IAEA, INDC(NDS)-0833, 2021). A site's number counts its element's sites in the structure's order.", "Spin–orbit coupling is left out, which can move the gradients at and beside In and Sb. In our tests it moved some heavy elements' by next to nothing, and Bi's in Bi₂Se₃ by over half.", "The gradients are those of the magnetic state, whose order, uneven filling of the orbitals or slight distortion can give a site a gradient or an asymmetry that the structure's symmetry forbids. Where it makes a site's atoms differ, the largest is given. An NQR line leaves out the hyperfine field of that order, which would split it."], "caution": "Some of these results are doubtful; see the notes after them.", "structure": {"cell": {"a": 5.635, "b": 5.639, "c": 11.29}, "sites": [["Zr", "2m", 0, 0.2498, 0], ["Zr", "2n", 0, 0.2475, 0.5], ["Zr", "2s", 0.5, 0, 0.1237], ["Zr", "2s", 0.5, 0, 0.3728], ["Zr", "4x", 0.2491, 0.5, 0.2515], ["In", "1f", 0.5, 0.5, 0], ["In", "2q", 0, 0, 0.2505], ["Sb", "1h", 0.5, 0.5, 0.5]], "relaxed_in": "r²SCAN", "starting_structure": "a calculated one from the Alexandria database"}, "values": {"sites": {"Zr1": {"Vzz_1e21_V_per_m2": 10.1, "asymmetry": 0.07, "isotope": "91Zr", "quadrupole_coupling_size_MHz": 43.0, "highest_NQR_line_MHz": 12.9}, "Zr2": {"Vzz_1e21_V_per_m2": 8.39, "asymmetry": 0.59, "isotope": "91Zr", "quadrupole_coupling_size_MHz": 35.7, "highest_NQR_line_MHz": 10.1}, "Zr3": {"Vzz_1e21_V_per_m2": 10.6, "asymmetry": 0.04, "isotope": "91Zr", "quadrupole_coupling_size_MHz": 45.1, "highest_NQR_line_MHz": 13.5}, "Zr4": {"Vzz_1e21_V_per_m2": 6.99, "asymmetry": 0.65, "isotope": "91Zr", "quadrupole_coupling_size_MHz": 29.7, "highest_NQR_line_MHz": 8.33}, "Zr5": {"Vzz_1e21_V_per_m2": 9.3, "asymmetry": 0.28, "isotope": "91Zr", "quadrupole_coupling_size_MHz": 39.6, "highest_NQR_line_MHz": 11.7}, "In1": {"Vzz_1e21_V_per_m2": -1.5, "asymmetry": 0.89, "isotope": "115In", "quadrupole_coupling_size_MHz": 28.0, "highest_NQR_line_MHz": 4.35}, "In2": {"Vzz_1e21_V_per_m2": -0.12, "asymmetry": 0.69, "isotope": "115In", "quadrupole_coupling_size_MHz": 2.25, "highest_NQR_line_MHz": 0.361}, "Sb": {"Vzz_1e21_V_per_m2": 0.86, "asymmetry": 0.45, "Vzz_axis": "along b", "isotope": "121Sb", "quadrupole_coupling_size_MHz": 11.3, "highest_NQR_line_MHz": 3.26}}}, "ground_state": {"method": "r²SCAN", "program": "dft", "energy_above_hull_meV_per_atom": 38, "magnetic_order": "ferromagnetic"}, "notes_on_the_results": {"notes": ["By Löwdin's projections, Sb's p orbital along the axis of Vzz holds 1.23 electrons, and the two across it 1.24 each on average. These counts move charge from anions to cations, so they compare only between sites with like neighbours, and to about 0.03 electron. In our tests an imbalance of under 0.2 electron followed the gradient poorly.", "At Zr1, Zr2, Zr3, Zr4, Zr5, In1 and In2, a coarser mesh of k-points may change the gradient by up to a quarter, or by 0.04 × 10²¹ V/m² where it is small.", "Where the asymmetry is near 1, Vzz's sign and axis say little.", "The remaining notes are on the crystal's structure and ground state.", "DFT often gives a metal weak moments that the real one lacks, so this one's may not be real."]}, "run_times": {"this_property": ["r²SCAN single point with electric field gradients, 2 runs (16 atoms, spin-polarised): 59 s (280 k-points) and 1.7 min (512 k-points) on 16 vCPUs (AMD EPYC).", "r²SCAN single point (16 atoms, 280 k-points, spin-polarised): 74 s on 16 vCPUs (AMD EPYC).", "Together these used 62 vCPU-minutes."]}}